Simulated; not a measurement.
{"formula": "AuAlBi", "space_group": "P4/nmm", "property": "relaxed structure and formation energy", "method": {"name": "r²SCAN", "program": "dft", "known_error": "On compounds other than oxides and halides in our tests, it missed measured formation enthalpies by 0.06 eV per atom and volumes by 1.6% on average. Its competing phases and elements may have used any of our builds. Put on one zero, their energies agreed within 0.13 meV per atom in nine of ten, but about one magnetic run in fifty ended in another state."}, "notes": ["A learned potential took the relaxation's first steps, and DFT finished it. No distortion of lower symmetry was looked for, except any that an order of spins or orbitals brings, so the crystal may be unstable against one.", "The values with spin–orbit coupling rest on a further run, with no atom moved. All the others leave it out.", "The hull is built from a list of measured and predicted phases of these elements, in the same method. Most of those were relaxed by a learned potential and then loosely by DFT, which in a few left the potential's cell as it was.", "In our tests the cohesive energies of 22 transition metals missed by 0.4 eV per atom on average, and a compound carries its elements' errors in proportion.", "Without spin–orbit coupling, which lowers free atoms of Tl, Pb, Bi and Po, the cohesive energy is too high.", "The states at the Fermi level are averaged over about 0.1 eV.", "The formation energy is relative to fcc Au, fcc Al and rhombohedral Bi.", "Our list of phases has no other structure of this formula, so none was compared."], "structure": {"origin_choice": 2, "cell": {"a": 4.239, "c": 7.341}, "sites": [["Au", "2c", 0.25, 0.25, 0.2034], ["Al", "2a", 0.75, 0.25, 0], ["Bi", "2c", 0.25, 0.25, 0.6174]], "relaxed_in": "r²SCAN", "before_relaxation": {"source": "a calculated one from the Alexandria database", "space_group": "P4/nmm", "origin_choice": 2, "cell": {"a": 4.261, "c": 7.412}, "sites": [["Au", "2c", 0.25, 0.25, 0.2051], ["Al", "2a", 0.75, 0.25, 0], ["Bi", "2c", 0.25, 0.25, 0.6188]]}}, "values": {"formation_energy_eV_per_atom": -0.147, "energy_above_hull_meV_per_atom": 126, "cohesive_energy_eV_per_atom": 3.25, "band_gap_eV": 0.0, "states_at_fermi_level_per_eV_per_atom": 0.35, "unenhanced_sommerfeld_coefficient_mJ_per_K2_per_mol_of_atoms": 0.81, "density_g_per_cm3": 10.9, "volume_Å3_per_atom": 21.98, "magnetic_order": "none", "formation_energy_with_spin_orbit_eV_per_atom": -0.15, "band_gap_with_spin_orbit_eV": 0.0, "states_at_fermi_level_with_spin_orbit_per_eV_per_atom": 0.36, "dimensions_of_bonding": 3, "is_polar": false, "nearest_neighbours_Å": {"Au–Al": 2.59, "Au–Bi": 3.04}, "neighbours": {"Au": "4 Al at 2.59 Å and 5 Bi (1 at 3.04 and 4 at 3.27 Å)", "Al": "4 Au at 2.59 Å, 4 Al at 3.00 Å and 4 Bi at 3.52 Å [distorted cuboctahedron]", "Bi": "5 Au (1 at 3.04 and 4 at 3.27 Å), 4 Bi at 3.46 Å and 4 Al at 3.52 Å"}, "lowest_mixture_of_other_formulas": [{"formula": "Au7Al4", "space_group": "P2_1/m", "share_of_atoms": 0.367, "formation_energy_eV_per_atom": -0.349, "structure_is_from": "our own calculations"}, {"formula": "Bi", "share_of_atoms": 0.333}, {"formula": "AuAl2", "space_group": "Fm-3m", "share_of_atoms": 0.3, "formation_energy_eV_per_atom": -0.483, "structure_is_from": "the Materials Project"}], "energy_above_that_mixture_meV_per_atom": 126}, "notes_on_the_results": {"notes": ["No lower state came from starting with parallel spins."]}, "run_times": {"relaxation_and_ground_state": ["The learned potential PET-MAD, first guess at the structure, which DFT may not use (6 atoms): 10 s on 4 vCPUs (Intel Xeon).", "r²SCAN single point, 4 runs (6 atoms): from 5 s (64 k-points, spin-polarised) to 11 s (294 k-points, spin-polarised, light settings) on 4 vCPUs (AMD EPYC), summing to 31 s.", "r²SCAN relaxation, 2 runs (6 atoms, 294 k-points): 11 s (4 steps) and 12 s (5 steps) on 4 vCPUs (AMD EPYC).", "r²SCAN relaxation (6 atoms, 648 k-points, 6 steps): 8 s on 16 vCPUs (AMD EPYC).", "r²SCAN single point with band energies (6 atoms, 384 k-points, bands at 165 k-points): 12 s on 4 vCPUs (AMD EPYC).", "r²SCAN single point with density of states (6 atoms, 128 k-points, 1,024-point k-mesh for the density of states): 12 s on 4 vCPUs (AMD EPYC).", "r²SCAN+SOC single point with density of states (6 atoms, 128 k-points, 1,024-point k-mesh for the density of states): 11 s on 16 vCPUs (AMD EPYC).", "Together these used 11 vCPU-minutes."]}}